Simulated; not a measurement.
{"series": "Binding of C₃H₄N₂, to give Zn(II) with n × imidazole, at a net charge of +2", "what_changes": "the number of ligands, n", "about": "These values are gathered from the members' own records, and the series may have further members that aren't given here. A pair of members is compared in the methods that have both. The methods disagree on it if two put it in opposite orders, each by more than any stated margin, and it's otherwise too close to tell if one is within that margin. Signs are counted likewise. A percentage is null where the mean size is within the margin. Agreement between methods doesn't show that they're right.", "quantities": [{"quantity": "log₁₀ K of binding, with 12 outer waters", "methods_and_checks": ["Single points in def2-TZVPD and SMD water, with any CCSD(T) in a local approximation (DLPNO) and near its basis limit, on B3LYP-D4's structures and vibrations of the lowest forms that a learned potential proposed, at 25 °C. Any CCSD(T) has ωB97M-V's outer waters. All methods share their arrangements, which scatter by about 6 kJ/mol a solute, so small differences between members may be chance. Against 553 binding constants that were measured, or follow from measured constants, ωB97M-V's values with 12 outer waters were 2.5 powers of ten off on average (50% of their mean size), with a mean error of +1.8. The other methods' average misses were: PBE0-D3(BJ) 3.3, r²SCAN-D4 2.9, CCSD(T) 2.5 (on 131). Between like-charged cases that differ only in the ion or the ligand, the 2741 changes were off by 67% of their measured mean size, and 92% of the 1754 of a power of ten or more had the right sign. Within one oxidation state, the 2708 changes were off by 67% of their measured mean size, and 92% of the 1736 of a power of ten or more had the right sign. The check of ωB97M-V, whose marks were 2 powers of ten, 50% and 85%, was missed."], "members": [{"member": "n = 1", "note": "[Zn(H₂O)₆]²⁺ + C₃H₄N₂ ⇌ [Zn(C₃H₄N₂)(H₂O)₅]²⁺ + H₂O.", "ωB97M-V": 4.3, "PBE0-D3(BJ)": 3.7, "r²SCAN-D4": 3.5, "CCSD(T)": 4.5}, {"member": "n = 2", "note": "[Zn(C₃H₄N₂)(H₂O)₅]²⁺ + C₃H₄N₂ ⇌ [Zn(C₃H₄N₂)₂(H₂O)₄]²⁺ + H₂O.", "ωB97M-V": 3.9, "PBE0-D3(BJ)": 3.4, "r²SCAN-D4": 3.0}, {"member": "n = 3", "note": "[Zn(C₃H₄N₂)₂(H₂O)₄]²⁺ + C₃H₄N₂ ⇌ [Zn(C₃H₄N₂)₃(H₂O)₃]²⁺ + H₂O.", "ωB97M-V": 3.3, "PBE0-D3(BJ)": 4.0, "r²SCAN-D4": 2.8}], "agreement": {"margin": 0.5, "all methods": {"on_each_member's_sign": {"agree": 3, "disagree": 0}, "on_each_pair's_order": {"agree": 0, "disagree": 1, "too_close_to_tell": 2}}, "PBE0-D3(BJ) against ωB97M-V": {"on_each_member's_sign": {"agree": 3, "disagree": 0}, "on_each_pair's_order": {"agree": 0, "disagree": 1, "too_close_to_tell": 2}, "mean_difference": -0.133, "mean_absolute_difference_as_percent_of_the_mean_size": 15.7, "mean_absolute_difference_in_changes_between_members_as_percent_of_their_mean_size": 130.0}, "r²SCAN-D4 against ωB97M-V": {"on_each_member's_sign": {"agree": 3, "disagree": 0}, "on_each_pair's_order": {"agree": 1, "disagree": 0, "too_close_to_tell": 2}, "mean_difference": -0.733, "mean_absolute_difference_as_percent_of_the_mean_size": 19.1, "mean_absolute_difference_in_changes_between_members_as_percent_of_their_mean_size": 40.0}}}, {"quantity": "log₁₀ K of binding, with no outer waters", "methods_and_checks": ["Single points in def2-TZVPD and SMD water, with any CCSD(T) in a local approximation (DLPNO) and near its basis limit, on B3LYP-D4's structures and vibrations of the lowest forms that a learned potential proposed, at 25 °C. Each species' form was chosen by ωB97M-V, allowing for outer waters, and so needn't be its lowest without them, or in another method. Against 553 binding constants that were measured, or follow from measured constants, ωB97M-V's values with no outer waters were 9.3 powers of ten off on average (185% of their mean size), with a mean error of +9.3. The other methods' average misses were: PBE0-D3(BJ) 10.0, r²SCAN-D4 10.1, LC-ωPBE-D3(BJ) 10.4, CCSD(T) 9.1 (on 188). Between like-charged cases that differ only in the ion or the ligand, the 2741 changes were off by 121% of their measured mean size, and 93% of the 1754 of a power of ten or more had the right sign. Within one oxidation state, the 2708 changes were off by 120% of their measured mean size, and 93% of the 1736 of a power of ten or more had the right sign. The check of ωB97M-V, whose marks were 2 powers of ten, 50% and 85%, was missed."], "members": [{"member": "n = 1", "note": "[Zn(H₂O)₆]²⁺ + C₃H₄N₂ ⇌ [Zn(C₃H₄N₂)(H₂O)₅]²⁺ + H₂O.", "ωB97M-V": 2.8, "PBE0-D3(BJ)": 3.2, "r²SCAN-D4": 2.6, "LC-ωPBE-D3(BJ)": 3.9, "CCSD(T)": 3.0}, {"member": "n = 2", "note": "[Zn(C₃H₄N₂)(H₂O)₅]²⁺ + C₃H₄N₂ ⇌ [Zn(C₃H₄N₂)₂(H₂O)₄]²⁺ + H₂O.", "ωB97M-V": 3.0, "PBE0-D3(BJ)": 3.3, "r²SCAN-D4": 2.5, "LC-ωPBE-D3(BJ)": 3.9}, {"member": "n = 3", "note": "[Zn(C₃H₄N₂)₂(H₂O)₄]²⁺ + C₃H₄N₂ ⇌ [Zn(C₃H₄N₂)₃(H₂O)₃]²⁺ + H₂O.", "ωB97M-V": 2.8, "PBE0-D3(BJ)": 3.0, "r²SCAN-D4": 2.5, "LC-ωPBE-D3(BJ)": 3.8}], "agreement": {"margin": 0.5, "all methods": {"on_each_member's_sign": {"agree": 3, "disagree": 0}, "on_each_pair's_order": {"agree": 0, "disagree": 0, "too_close_to_tell": 3}}, "PBE0-D3(BJ) against ωB97M-V": {"on_each_member's_sign": {"agree": 3, "disagree": 0}, "on_each_pair's_order": {"agree": 0, "disagree": 0, "too_close_to_tell": 3}, "mean_difference": 0.3, "mean_absolute_difference_as_percent_of_the_mean_size": 10.5, "mean_absolute_difference_in_changes_between_members_as_percent_of_their_mean_size": null}, "r²SCAN-D4 against ωB97M-V": {"on_each_member's_sign": {"agree": 3, "disagree": 0}, "on_each_pair's_order": {"agree": 0, "disagree": 0, "too_close_to_tell": 3}, "mean_difference": -0.333, "mean_absolute_difference_as_percent_of_the_mean_size": 11.6, "mean_absolute_difference_in_changes_between_members_as_percent_of_their_mean_size": null}, "LC-ωPBE-D3(BJ) against ωB97M-V": {"on_each_member's_sign": {"agree": 3, "disagree": 0}, "on_each_pair's_order": {"agree": 0, "disagree": 0, "too_close_to_tell": 3}, "mean_difference": 1.0, "mean_absolute_difference_as_percent_of_the_mean_size": 34.9, "mean_absolute_difference_in_changes_between_members_as_percent_of_their_mean_size": null}}}, {"quantity": "the product's shortest bond from the centre to that ligand, in Å", "methods_and_checks": ["B3LYP-D4 in C-PCM water, with no outer waters. Each species' form was chosen by ωB97M-V, allowing for outer waters, and so needn't be its lowest without them, or in another method."], "members": [{"member": "n = 1", "note": "In [Zn(C₃H₄N₂)(H₂O)₅]²⁺.", "B3LYP-D4": 2.046}, {"member": "n = 2", "note": "In [Zn(C₃H₄N₂)₂(H₂O)₄]²⁺.", "B3LYP-D4": 2.069}, {"member": "n = 3", "note": "In [Zn(C₃H₄N₂)₃(H₂O)₃]²⁺.", "B3LYP-D4": 2.088}]}]}